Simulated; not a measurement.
{"formula": "HfTi2AlC", "space_group": "P4/mmm", "property": "plasma frequency and Fermi velocity", "method": {"name": "r²SCAN", "program": "The DFT code and BoltzTraP2 26.3.1", "known_error": "In our tests on 28 metals, its plasma frequencies missed the measured ones by 13% in the median and were mostly too high, most of all in the magnets Fe and FeSn, at 1.7 and 2.6 times the measured."}, "notes": ["BoltzTraP2 interpolated the bands from 245 irreducible k-points. The sums over the Fermi surface are at 300 K, without spin–orbit coupling. The plasma frequency is Drude's, unscreened. All electrons are taken to have one mean free path λ, which isn't calculated. Correlations that make electrons heavier are left out."], "values": {"plasma_frequency_eV": 3.4, "rms_fermi_velocity_1e5_m_per_s": 3.17, "resistivity_times_mean_free_path_1e-16_ohm_m2": 14.1, "lowest_plasma_frequency_eV": 3.26, "highest_plasma_frequency_eV": 3.66, "resistivity_times_mean_free_path_along_best_axis_1e-16_ohm_m2": 12.4, "resistivity_times_mean_free_path_along_worst_axis_1e-16_ohm_m2": 15.1}, "structure": {"cell": {"a": 4.185, "c": 4.434}, "sites": [["Hf", "1a", 0, 0, 0], ["Ti", "2e", 0, 0.5, 0.5], ["Al", "1c", 0.5, 0.5, 0], ["C", "1b", 0, 0, 0.5]], "relaxed_in": "r²SCAN", "starting_structure": "a calculated one from the Alexandria database"}, "ground_state": {"method": "r²SCAN", "program": "dft", "energy_above_hull_meV_per_atom": 51, "magnetic_order": "none"}, "notes_on_the_results": {"notes": ["The plasma frequency is 3.26 eV in the ab plane and 3.66 along c, with a root mean square of 3.40. On their own k-mesh, these sums have 0.68 states per eV and atom at the Fermi level.", "The resistivity times λ is 15.1 × 10⁻¹⁶ Ω m² in the ab plane and 12.4 along c, with a harmonic mean of 14.1."]}, "run_times": {"this_property": ["r²SCAN single point with band energies, 3 runs (5 atoms, 588 k-points): from 10 s (bands at 100 k-points) to 14 s (bands at 320 k-points) on 4 vCPUs (AMD EPYC), summing to 37 s.", "BoltzTraP2, band interpolation and Boltzmann transport, 2 runs (5 atoms, 3 bands): 3 s (100 irreducible k-points) and 3 s (245 irreducible k-points) on 4 vCPUs (Intel Xeon).", "Together these used 2.9 vCPU-minutes."]}}